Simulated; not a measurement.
{"formula": "ZnTe", "space_group": "P6_3mc", "property": "doping limits", "method": {"name": "r²SCAN+rVV10 supercells of the charged native defects, at one k-point, corrected for their size, and set against HSE06's band edges", "program": "VASP 6.6.1, with our DFT code for the band edges and the permittivity, and pydefect 0.10.1 for the correction", "known_error": "Where two crystals' limits differed by 0.75 eV or more, the one with the lower value had reached the higher measured carrier density in 26 of 26 p-type pairs, mostly against three oxides, and 36 of 47 n-type ones, and in wide gaps the limits can be too hopeful by 0.7 eV or more."}, "notes": ["The limits are from vacancies of Zn and Te; interstitial Zn and Te; the antisites Te on Zn and Zn on Te. Net charges are in brackets, with any spin. With its electrons paired, each is taken at its usual charges, or, if it has none, at growing charges of both signs, up to one that is too great for it, and beyond 4 only as far as its ions' full charges lead. Unpaired electrons are tried where one of those states has a level for them. A listed state needn't be the defect's stable one anywhere in the gap, and at a high charge may include carriers that the host traps beside it. The supercell has 48 atoms, and its images lie 11.1 Å apart. There, at one mean-value k-point, away from Γ, VASP relaxed 33 defect structures with PBEsol, and then, with r²SCAN+rVV10, each defect's best at each charge that it held. A relaxation stops, often at its first step in the second functional, once it is predicted to gain under 4 meV more in the first or 8 meV in the second, and that gain is counted. One that runs out of steps may have up to 50 meV left. The size correction (after Kumagai and Oba) uses a static permittivity of 9.8 to 10.3 by axis.", "A limit is the Fermi level at which the first of these native defects costs nothing, and says nothing of whether a dopant dissolves or is shallow.", "The remaining notes are on the crystal's structure and ground state.", "A real form can lie above another if it is made at high pressure or temperature. DFT can also misrank two forms, as r²SCAN puts rutile above anatase, and hcp Co above bcc.", "The gap in r²SCAN+rVV10 is typically 20 to 30% too narrow, by our tests.", "With spin–orbit coupling a gap in r²SCAN+rVV10 is usually too narrow, so it needn't be nearer the real one than the gap without."], "values": {"host_band_gap_eV": 2.34, "p_type_limit_above_valence_band_eV": -0.75, "n_type_limit_below_conduction_band_eV": 0.58, "growth_for_these_limits": "the best for each doping"}, "structure": {"cell": {"a": 4.288, "c": 7.065}, "sites": [["Zn", "2b", "1/3", "2/3", 0], ["Te", "2b", "1/3", "2/3", 0.3732]], "relaxed_in": "r²SCAN+rVV10", "starting_structure": "a measured one from the Crystallography Open Database"}, "ground_state": {"method": "r²SCAN+rVV10", "program": "our DFT code", "energy_above_hull_meV_per_atom": 6, "magnetic_order": "none"}, "notes_on_the_results": {"notes": ["Aligned by the mean electrostatic potential, HSE06's valence-band top lies 0.25 eV below r²SCAN+rVV10's, and its conduction-band bottom 0.22 eV above r²SCAN+rVV10's, whose gap is 1.88 eV with the supercell's settings. These values leave out spin–orbit coupling, which narrows the ground state's gap by 0.28 eV. The chemical potentials are bounded by the crystal's competing phases, calculated in our DFT code with r²SCAN+rVV10 at 0 K. Any lower form of its own formula is ignored.", "p-type limit: −0.75 eV, counted from the valence-band top into the gap, and so inside the band. Only with the Fermi level there would interstitial Zn (2+) and Te on Zn (2+) cost nothing. This is in the growth that favours p-type doping most, with chemical potentials, counted from the elements at 0 K, of −0.97 eV for Zn and −0.08 eV for Te.", "In that growth, with the Fermi level at the valence-band top, the formation energies, in the order in which the donors would pin it, are 1.50 eV for interstitial Zn (2+), 1.50 eV for Te on Zn (2+), 1.91 eV for the Te vacancy (2+), 1.59 eV for Te on Zn (+, spin 1/2), 3.32 eV for Zn on Te (2+), 2.07 eV for interstitial Zn (+, spin 1/2), 3.13 eV for the Te vacancy (+, spin 1/2) and 3.94 eV for Zn on Te (+, spin 1/2). Interstitial Zn (2+) has 3 Te at 2.60 Å and 3 Zn at 2.72 Å.", "n-type limit: 0.58 eV, counted from the conduction-band bottom into the gap. With the Fermi level there, the Zn vacancy (2−) costs nothing. This is in the growth that favours n-type doping most, with chemical potentials, counted from the elements at 0 K, of 0.00 eV for Zn and −1.06 eV for Te, in equilibrium with elemental Zn.", "In that growth, with the Fermi level at the conduction-band bottom, the formation energies, in the order in which the acceptors would pin it, are −1.16 eV for the Zn vacancy (2−), 0.88 eV for the Te vacancy (3−, spin 1/2), 0.69 eV for the Te vacancy (2−), 1.67 eV for Zn on Te (4−), 1.33 eV for Zn on Te (3−, spin 1/2), 1.03 eV for Zn on Te (2−), 0.80 eV for the Zn vacancy (−, spin 1/2), 3.22 eV for interstitial Te (2−), 1.63 eV for Zn on Te (−, spin 1/2), 1.86 eV for the Te vacancy (−, spin 1/2) and 4.00 eV for interstitial Te (−, spin 1/2). Where a defect costs more at a greater charge, by these energies it never takes that charge with the Fermi level in the gap. For interstitial Te (3−) there is only a rough estimate from PBEsol, by which it would pin the Fermi level later. Around the Zn vacancy (2−), its 4 nearest Te (at first 2.63 Å away) move about 0.15 Å inwards.", "Te on Zn (4+), Te on Zn (3+), Zn on Te (4+) and Zn on Te (3+) are left out, since each doesn't hold that charge here, and takes electrons from the valence band or from distant atoms. Whether a defect holds a charge was tested only in PBEsol or r²SCAN, so a state that is left out might be held with the Fermi level between r²SCAN's band edge and HSE06's. The p-type limit lies beyond r²SCAN's own band edge, so such a state could pin the Fermi level sooner. A hole or an electron in a wide orbital that is made of a band's own states is taken to move with that band's edge from r²SCAN to HSE06. The formation energies above include that change, which is 0.25 eV for the Zn vacancy (−, spin 1/2). Far inside a band, a charge state that wasn't calculated can form first. So may one that the defect doesn't hold at the band's edge. Such a limit can therefore be too hopeful, by up to about 1 eV.", "The remaining notes are on the crystal's structure and ground state.", "The crystal lies 6 meV per atom above another structure of this formula, a measured one (COD 1540181) in space group F-43m."]}, "run_times": {"this_property": ["Our DFT code, r²SCAN single point, 2 runs (4 atoms): 5 s (108 k-points) and 8 s (486 k-points) on 4 vCPUs (AMD EPYC).", "Our DFT code, r²SCAN single point with band energies, 3 runs (4 atoms): from 5 s (108 k-points, bands at 3 k-points) to 9 s (108 k-points, bands at 64 k-points) on 4 vCPUs (AMD EPYC), summing to 21 s.", "Our DFT code, HSE06 single point with band energies (4 atoms, 108 k-points, bands at 2 k-points): 36 s on 16 vCPUs (AMD EPYC).", "Our DFT code, r²SCAN DFPT Γ-point phonons, permittivity and Born charges with their ground state (4 atoms, 196 k-points, 600-point k-mesh for the density and further k-points of its own for the field's response): 79 s on 4 vCPUs (AMD EPYC).", "pydefect, finite-size charge corrections, 53 runs: 2 to 4 s each on 4 vCPUs, summing to 1.9 min.", "Its runs, timed or not, include those on the perfect crystal, and any on an element, but not those behind its hull of competing phases."]}}